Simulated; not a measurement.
{"formula": "U2(C2O4)F6·2H2O", "space_group": "C2/c", "property": "phonon spectrum", "method": {"name": "harmonic phonons by finite displacements in r²SCAN+U", "program": "The DFT code for the forces and phonopy 4.13 for the interpolation, with our own scripts for the force constants and sums", "known_error": "In our tests of r²SCAN on magnetic insulators, mostly with a U, the highest optical frequency at Γ, without any longitudinal shift, was typically 1% from the measured one and at worst 35% (17 crystals), and the entropy, which lacks the spins' part, up to 22% too low (4)."}, "notes": ["The force constants are from frozen waves at 6 distinct wavevectors, on a superlattice that is at least 12 Å across.", "The LO–TO splitting is from Born charges and ε∞ found by perturbation theory with PBEsol+U, on the crystal as relaxed in PBEsol+U, with a U of 4 eV on uranium, so the longitudinal modes and the highest frequency are less sure than the rest.", "The optical frequencies at Γ are without the shift of the longitudinal modes.", "The sums over the modes are given whether or not the crystal survives to each temperature, and leave out anharmonicity, thermal expansion and the spins' part.", "An instability between the calculated wavevectors could be missed, as could a weak one to a uniform strain.", "The Debye temperature is that of a Debye spectrum with the same mean frequency, and can lie far from the usual one, which rests on the sound waves.", "The dispersion's lines are in the reciprocal axes of the conventional cell, and run from Γ up to the wave that doubles the primitive cell. A point with * is interpolated, which is least sure for the lowest branches, and can make a real mode imaginary. At ζ = 0 the longitudinal modes have their shift for that direction. Only the lowest and the highest modes are listed, and … stands for the rest.", "Wavevectors q are in the reciprocal axes of the conventional cell.", "The vibrations are calculated without spin–orbit coupling, which can shift them with such heavy atoms.", "The remaining notes are on the crystal's structure and ground state.", "The ground state's moments on uranium are the spins alone, without the orbital moments that spin–orbit coupling brings. The real moments on uranium, and their order, may be quite different, or they may vanish.", "In our tests on UO₂, CeO₂ and CeF₃, the gap in r²SCAN+U was about 1 to 3 eV too narrow (against the measured gaps in Chen and Kaltsoyannis, J. Phys. Chem. C 126, 11426, 2022; Lukens et al., Chemical Science, 2023; and Itoh et al., Journal of Luminescence, 2009).", "With spin–orbit coupling a gap in r²SCAN+U is usually too narrow, so it needn't be nearer the real one than the gap without.", "r²SCAN+U can choose the wrong magnetic order, or give one to a crystal that really has none."], "caution": "The crystal's structure or ground state is in some doubt; see the notes after the results.", "values": {"has_imaginary_modes": false, "highest_frequency_cm-1": 3592, "optical_frequencies_at_gamma_cm-1": [68, 82, 86, 92, 94, 101, 106, 110, 124, 128, 129, 132, 133, 133, 135, 137, 138, 141, 147, 155, 160, 160, 163, 176, 178, 183, 184, 190, 191, 202, 203, 208, 217, 219, 225, 226, 227, 232, 238, 240, 246, 246, 246, 250, 257, 257, 268, 271, 273, 275, 277, 278, 283, 295, 296, 304, 311, 315, 326, 335, 336, 337, 344, 344, 352, 358, 374, 380, 387, 400, 463, 478, 480, 480, 487, 504, 504, 514, 515, 524, 540, 598, 599, 649, 680, 699, 702, 702, 714, 723, 733, 791, 806, 846, 850, 915, 922, 1344, 1349, 1464, 1465, 1611, 1630, 1645, 1650, 1656, 1657, 1687, 1691, 3519, 3521, 3527, 3528, 3559, 3563, 3566, 3575], "highest_longitudinal_frequency_at_gamma_cm-1": 3592, "frequencies_at_zone_boundary_cm-1": {"q = (1, 0, 0)": [23, 29, 63, 68, 83, 83, 86, 100, 100, 103, 110, 114, 118, 124, 125, 130, 132, 132, 137, 140, 147, 147, 152, 157, 167, 169, 172, 180, 185, 189, 198, 199, 207, 211, 216, 216, 219, 220, 226, 230, 232, 239, 242, 243, 248, 249, 260, 262, 264, 265, 266, 272, 277, 279, 284, 287, 300, 302, 303, 315, 317, 320, 334, 338, 340, 345, 345, 362, 363, 372, 380, 392, 425, 458, 463, 478, 483, 504, 504, 508, 517, 520, 530, 532, 598, 599, 668, 684, 696, 705, 706, 715, 734, 740, 791, 806, 846, 850, 915, 922, 1346, 1349, 1464, 1465, 1610, 1630, 1648, 1651, 1655, 1657, 1686, 1754, 3520, 3521, 3526, 3529, 3566, 3567, 3568, 3569], "q = (1/2, 1/2, 0)": [44, 56, 63, 69, 81, 86, 89, 96, 99, 103, 110, 115, 118, 119, 123, 127, 131, 136, 136, 139, 144, 146, 152, 156, 161, 169, 174, 177, 181, 188, 194, 197, 198, 199, 211, 216, 221, 223, 224, 232, 237, 237, 240, 246, 246, 246, 248, 254, 260, 266, 267, 269, 275, 276, 288, 291, 296, 300, 311, 311, 321, 325, 330, 339, 341, 345, 358, 366, 369, 381, 387, 400, 437, 453, 465, 467, 482, 504, 509, 513, 514, 518, 521, 531, 598, 599, 657, 681, 690, 699, 700, 718, 728, 729, 796, 818, 846, 850, 914, 919, 1345, 1354, 1465, 1465, 1620, 1636, 1637, 1644, 1660, 1663, 1667, 1708, 3522, 3524, 3530, 3550, 3561, 3565, 3567, 3569], "q = (0, 0, 1/2)": [49, 49, 55, 55, 85, 85, 93, 93, 113, 113, 116, 116, 119, 119, 128, 128, 131, 131, 140, 140, 149, 149, 156, 156, 160, 160, 172, 172, 185, 185, 198, 198, 210, 210, 218, 218, 226, 226, 227, 227, 234, 234, 242, 242, 246, 246, 260, 260, 262, 262, 270, 270, 272, 272, 281, 281, 299, 299, 309, 309, 317, 317, 331, 331, 343, 343, 363, 363, 368, 368, 393, 393, 464, 464, 479, 479, 488, 488, 512, 512, 515, 515, 530, 530, 599, 599, 667, 667, 700, 700, 719, 719, 721, 721, 800, 800, 848, 848, 918, 918, 1348, 1348, 1465, 1465, 1618, 1618, 1650, 1650, 1660, 1660, 1690, 1690, 3523, 3523, 3525, 3525, 3565, 3565, 3578, 3578], "q = (1/2, 1/2, 1/2)": [50, 58, 67, 69, 72, 87, 90, 102, 106, 108, 109, 111, 113, 116, 123, 125, 132, 135, 138, 138, 142, 146, 152, 155, 157, 161, 177, 181, 185, 188, 198, 201, 207, 211, 214, 214, 216, 219, 223, 226, 230, 238, 238, 242, 243, 250, 252, 258, 259, 261, 263, 264, 273, 282, 292, 295, 295, 296, 313, 313, 316, 324, 328, 333, 340, 342, 360, 369, 371, 383, 385, 392, 454, 460, 474, 475, 481, 491, 512, 514, 515, 518, 523, 525, 599, 599, 665, 668, 693, 699, 715, 718, 720, 723, 807, 807, 848, 848, 917, 917, 1349, 1349, 1465, 1465, 1625, 1626, 1642, 1642, 1654, 1655, 1691, 1695, 3524, 3527, 3533, 3537, 3562, 3565, 3567, 3571], "q = (1, 0, 1/2)": [54, 54, 67, 67, 86, 86, 89, 89, 104, 104, 110, 110, 117, 117, 131, 131, 132, 132, 139, 139, 145, 145, 151, 151, 167, 167, 178, 178, 189, 189, 207, 207, 208, 208, 215, 215, 221, 221, 225, 225, 232, 232, 242, 242, 249, 249, 258, 258, 263, 263, 275, 275, 276, 276, 279, 279, 300, 300, 308, 308, 318, 318, 334, 334, 342, 342, 362, 362, 374, 374, 390, 390, 443, 443, 475, 475, 490, 490, 509, 509, 516, 516, 531, 531, 598, 598, 671, 671, 709, 709, 718, 718, 723, 723, 800, 800, 848, 848, 918, 918, 1347, 1347, 1465, 1465, 1618, 1618, 1650, 1650, 1664, 1664, 1697, 1697, 3523, 3523, 3526, 3526, 3562, 3562, 3574, 3574]}, "dispersion_cm-1": {"(ζ, 0, 0)": {"ζ = 0": [0, 0, 0, 68, 82, 86, 93, 94, 101, 106, 110, 124, 128, 129, 132, 133, 134, "…", 3528, 3563, 3566, 3572, 3575], "ζ = 1/2*": [15, 20, 50, 66, 76, 84, 89, 99, 100, 104, 112, 118, 121, 124, 129, "…", 3528, 3565, 3566, 3570, 3573], "ζ = 1": [23, 29, 63, 69, 83, 83, 86, 100, 100, 103, 110, 114, 118, 124, 125, 130, "…", 3529, 3566, 3567, 3568, 3569]}, "(0, ζ, 0)": {"ζ = 0": [0, 0, 0, 68, 84, 86, 92, 94, 101, 106, 110, 124, 129, 130, 132, 133, 133, "…", 3559, 3563, 3566, 3567, 3575], "ζ = 1/2*": [54, 55, 60, 66, 82, 82, 90, 91, 100, 109, 111, 116, 118, 119, 122, "…", 3550, 3563, 3563, 3567, 3569], "ζ = 1": [23, 29, 63, 69, 83, 83, 86, 100, 100, 103, 110, 114, 118, 124, 125, 130, "…", 3529, 3566, 3567, 3568, 3569]}, "(0, 0, ζ)": {"ζ = 0": [0, 0, 0, 68, 82, 86, 93, 94, 101, 106, 110, 124, 128, 129, 132, 133, 135, "…", 3528, 3563, 3566, 3575, 3586], "ζ = 1/4*": [25, 29, 48, 71, 72, 84, 86, 104, 104, 109, 111, 123, 125, 126, 128, 129, "…", 3527, 3564, 3565, 3575, 3583], "ζ = 1/2": [49, 49, 55, 55, 85, 85, 93, 93, 113, 113, 116, 116, 119, 119, 128, 128, 131, 131, 140, 140, 149, 149, 156, 156, 160, 160, 172, 172, 185, 185, "…", 1690, 1690, 3523, 3523, 3525, 3525, 3565, 3565, 3578, 3578]}}, "density_of_states": {"bin_width_cm-1": 200, "percent_of_modes": [26, 34, 12, 7, 4, 0, 2, 2, 7, 0, 0, 0, 0, 0, 0, 0, 0, 7]}, "mean_frequency_cm-1": 671, "mean_frequency_by_element_cm-1": {"U": 130, "H": 1684, "C": 968, "O": 482, "F": 267}, "debye_temperature_of_the_mean_frequency_K": 1288, "widest_gap_cm-1": 1765, "branch_groups": [{"branches": 84, "range_cm-1": [0, 540], "kinetic_energy_percent": {"F": 43, "O": 32, "U": 14}}, {"branches": 2, "range_cm-1": [597, 600], "kinetic_energy_percent": {"O": 81, "C": 18}}, {"branches": 8, "range_cm-1": [649, 740], "kinetic_energy_percent": {"H": 90}}, {"branches": 2, "range_cm-1": [791, 818], "kinetic_energy_percent": {"O": 71, "C": 24}}, {"branches": 2, "range_cm-1": [846, 850], "kinetic_energy_percent": {"C": 88, "O": 12}}, {"branches": 2, "range_cm-1": [914, 922], "kinetic_energy_percent": {"O": 72, "C": 27}}, {"branches": 2, "range_cm-1": [1344, 1354], "kinetic_energy_percent": {"O": 56, "C": 44}}, {"branches": 2, "range_cm-1": [1464, 1465], "kinetic_energy_percent": {"C": 64, "O": 36}}, {"branches": 8, "range_cm-1": [1610, 1754], "kinetic_energy_percent": {"H": 46, "C": 36, "O": 17}}, {"branches": 8, "range_cm-1": [3519, 3592], "kinetic_energy_percent": {"H": 94}}], "zero_point_energy_meV_per_atom": 124.9, "vibrational_free_energy_meV_per_atom": {"50 K": 125, "100 K": 123, "200 K": 114, "298 K": 98, "600 K": 19, "1000 K": -134}, "vibrational_entropy_J_per_K_mol_atoms": {"50 K": 1.4, "100 K": 4.9, "200 K": 12.3, "298 K": 18.3, "600 K": 31.2, "1000 K": 42.1}, "isochoric_heat_capacity_J_per_K_mol_atoms": {"50 K": 2.9, "100 K": 7.7, "200 K": 13.5, "298 K": 16.5, "600 K": 20.3, "1000 K": 22.2}, "isochoric_specific_heat_at_298_K_J_per_g_K": 0.461, "mean_on_site_force_constant_N_per_m": {"U": 338, "H": 272, "C": 881, "O": 483, "F": 93}, "rms_displacement_along_one_axis_at_298_K_Å": {"U": 0.075, "H": 0.181, "C": 0.097, "O": 0.118, "F": 0.111}, "rms_displacement_along_one_axis_at_0_K_Å": {"U": 0.028, "H": 0.144, "C": 0.055, "O": 0.066, "F": 0.064}, "rms_displacement_by_axis_at_298_K_Å": {"U": {"a": 0.074, "b": 0.082, "c": 0.069}, "H": {"a": 0.201, "b": 0.175, "c": 0.169}, "C": {"a": 0.085, "b": 0.108, "c": 0.1}, "O": {"a": 0.113, "b": 0.117, "c": 0.127}, "F": {"a": 0.112, "b": 0.117, "c": 0.105}}}, "structure": {"cell": {"a": 17.409, "b": 6.053, "c": 8.625, "beta": 96.3}, "sites": [["U", "8f", 0.173, 0.1159, 0.1285], ["H", "8f", 0.0862, 0.4492, 0.6907], ["H", "8f", 0.1343, 0.4784, 0.3448], ["C", "8f", 0.0038, 0.114, 0.5401], ["O", "8f", 0.0522, 0.2419, 0.9826], ["O", "8f", 0.0666, 0.152, 0.6233], ["O", "8f", 0.1085, 0.4217, 0.2467], ["F", "8f", 0.1557, 0.0473, 0.39], ["F", "8f", 0.2023, 0.4079, 0.9805], ["F", "8f", 0.2327, 0.205, 0.7092]], "relaxed_in": "r²SCAN+U (U = 1 eV on uranium)", "starting_structure": "a measured one from the Crystallography Open Database"}, "ground_state": {"method": "r²SCAN+U", "program": "dft", "energy_above_hull_meV_per_atom": 4, "magnetic_order": "antiferromagnetic", "kind_of_order_is_decided_in_this_method": false}, "notes_on_the_results": {"notes": ["The zone's boundary is listed only where a wave doubles the cell. The softest mode there has 74% of its kinetic energy on U and 16% on F, and moves the atoms mostly along c.", "The forces are those of its calculated antiferromagnetic order at 0 K.", "The remaining notes are on the crystal's structure and ground state.", "The magnetic order is undecided, since the lowest states are too close to rank with confidence.", "The gap depends on the order: in r²SCAN+U and on the same k-points, another state, with a net moment of 1.0 μB per formula unit, has a gap that is 0.14 eV narrower."]}, "run_times": {"this_property": ["r²SCAN+U single point, 273 runs (spin-polarised): from 1.9 min (40 atoms, 72 k-points) to 24 min (80 atoms, 36 k-points) on 16 vCPUs, summing to 51 h.", "PBEsol+U single point, 3 runs (40 atoms, spin-polarised): from 36 s (24 k-points) to 3.5 min (100 k-points) on 16 vCPUs (Intel Xeon), summing to 5.0 min.", "PBEsol+U search for the lowest filling of the orbitals (40 atoms, 6 k-points, spin-polarised, light settings): 3.8 min on 4 vCPUs (Intel Xeon).", "PBEsol+U relaxation (40 atoms, 24 k-points, spin-polarised, 10 steps): 6.2 min on 16 vCPUs (Intel Xeon).", "PBEsol+U single point with band energies, 2 runs (40 atoms, 100 k-points, spin-polarised): 2.8 min (bands at 56 k-points) and 3.0 min (bands at 43 k-points) on 16 vCPUs (Intel Xeon).", "PBEsol+U DFPT permittivity and Born charges with their ground state (40 atoms, 24 k-points, spin-polarised): 14 min on 16 vCPUs (Intel Xeon).", "phonopy, phonon spectrum and thermal properties from given force constants (40 atoms): 18 s on 4 vCPUs (AMD EPYC).", "phonopy, phonon density of states from given force constants (40 atoms): 9 s on 4 vCPUs (AMD EPYC).", "phonopy, phonon dispersion from given force constants (40 atoms): 2 s on 4 vCPUs (AMD EPYC).", "Together these used 831 vCPU-hours."]}}